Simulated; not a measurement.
{"formula": "ZnF2", "space_group": "P4_2/mnm", "property": "electric field gradients and quadrupole couplings", "method": {"name": "r²SCAN", "program": "dft", "known_error": "In our tests on 74 crystals, 83 quadrupole couplings of various elements lay typically 10% from the measured ones, and within 25% four times in five, though small ones can be far off."}, "notes": ["The gradients are for atoms at rest. Vzz is the tensor's principal value of largest size. A coupling is the size of eQVzz/h, for the isotope's tabulated quadrupole moment Q (Stone, IAEA, INDC(NDS)-0833, 2021).", "The remaining notes are on the crystal's structure and ground state.", "The gap of a halide in r²SCAN is typically 25 to 35% too narrow, by our tests."], "structure": {"cell": {"a": 4.704, "c": 3.126}, "sites": [["Zn", "2a", 0, 0, 0], ["F", "4f", 0.3032, 0.3032, 0]], "relaxed_in": "r²SCAN", "starting_structure": "a measured one from the Crystallography Open Database"}, "values": {"sites": {"Zn": {"Vzz_1e21_V_per_m2": 2.05, "asymmetry": 0.09, "Vzz_axis": "at right angles to c", "isotope": "67Zn", "quadrupole_coupling_size_MHz": 6.04, "highest_NQR_line_MHz": 1.81}, "F": {"Vzz_1e21_V_per_m2": -8.39, "asymmetry": 0.4}}}, "ground_state": {"method": "r²SCAN", "program": "dft", "energy_above_hull_meV_per_atom": 0, "magnetic_order": "none"}, "run_times": {"this_property": ["r²SCAN single point with electric field gradients (6 atoms, 512 k-points): 4 s on 4 vCPUs (AMD EPYC)."]}}